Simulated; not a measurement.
{"formula": "TlNiPuS3", "space_group": "Cmcm", "property": "band gap", "method": {"name": "HSE06, without phonons or spin–orbit coupling", "program": "dft"}, "notes": ["HSE06 exaggerates a metal's splitting of the spins, and can make a half-metal of one that really has no such gap, or no moments.", "The calculation keeps the crystal's symmetry, so it could miss a gap that needs orbitals or charges to order, or atoms to pair.", "The remaining notes are on the crystal's structure and ground state.", "A partly filled 5f shell has several states in r²SCAN, and a calculation can end in one that is up to 0.1 eV per atom above the lowest, with another gap and another ranking of the magnetic orders.", "r²SCAN puts the filled 5f levels of plutonium too high and the empty ones too low, which can close a gap, and then makes its magnetic order unreliable.", "The ground state's two gaps alone don't show whether spin–orbit coupling has inverted the bands.", "Without a U, r²SCAN can turn an insulating sulfide or selenide with moments into a metal, as r²SCAN did GaV₄S₈ in our tests, though most such metals had no gap in HSE06 either.", "r²SCAN can give a metal moments that are too large, or that the real one lacks, and can choose the wrong order."], "caution": "Some of these results are doubtful; see the notes after them.", "values": {"band_gap_eV": 0.0, "gap_of_one_spin_eV": 3.46}, "structure": {"cell": {"a": 3.942, "b": 13.886, "c": 10.379}, "sites": [["Tl", "4c", 0, 0.2546, 0.25], ["Ni", "4c", 0, 0.537, 0.25], ["Pu", "4a", 0, 0, 0], ["S", "4c", 0, 0.9491, 0.25], ["S", "8f", 0, 0.3759, 0.5664]], "relaxed_in": "r²SCAN", "starting_structure": "a calculated one from the Alexandria database"}, "ground_state": {"method": "r²SCAN", "program": "dft", "energy_above_hull_meV_per_atom": 19, "band_gap_eV": 0.0, "band_gap_with_spin_orbit_eV": 0.09, "magnetic_order": "ferrimagnetic"}, "notes_on_the_results": {"notes": ["It is a half-metal in HSE06: the minority spin has a gap of 3.46 eV, with the Fermi level about 1.1 eV above the gap's lower edge.", "HSE06's state is the lower of two that were found with the d or f orbitals filled differently, by 11 meV per atom.", "In r²SCAN it is a half-metal too.", "The remaining notes are on the crystal's structure and ground state.", "The ground state's moments on plutonium are the spins alone, without the orbital moments that spin–orbit coupling brings. The real moments on plutonium, and their order, may be quite different, or they may vanish."], "on_the_method": {"known_error": "In our tests HSE06 and r²SCAN disagreed on which magnets are half-metals, as on Co₂MnSi and Co₂FeSi, and we have no test of one spin's gap against measurement."}}, "run_times": {"this_property": ["HSE06 single point with band energies (12 atoms, 81 k-points, bands at 7 k-points, spin-polarised): 35 min on 16 vCPUs (Intel Xeon).", "HSE06 single point with band energies (12 atoms, 81 k-points, bands at 7 k-points, spin-polarised): 17 min on 32 vCPUs (Intel Xeon).", "PBEsol+U single point, 2 runs (12 atoms, 12 k-points, spin-polarised): 9 s to 1.9 min each on 4 vCPUs (Intel Xeon).", "PBEsol+U search for the lowest filling of the orbitals (12 atoms, 12 k-points, spin-polarised, light settings): 3.7 min on 4 vCPUs (Intel Xeon).", "Together these used 18 vCPU-hours."]}}